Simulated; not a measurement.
{"formula": "AlP", "space_group": "F-43m", "property": "point defect", "of": {"defect": "Al on P's site"}, "method": {"name": "r²SCAN supercell at one k-point, searched from several starting structures in PBEsol, corrected for its size, and set against HSE06's band edges, with the energies of the states that are stable or nearly so from a larger supercell of 128 atoms", "program": "VASP 6.6.1, with our DFT code for the band edges and the permittivity, our DFT code for the search for higher spins, and pydefect 0.10.1 for the correction", "known_error": "This sort of defect wasn't checked systematically, but donors' levels deeper than 0.1 eV were 0.4 eV from measured ones on average, and anion vacancies' 0.6 eV; formation energies were 0.5 eV off for Schottky and Frenkel pairs, nearly all in halides, and a like calculation of neutral oxygen vacancies was 0.8 eV off; those tests had no larger supercell."}, "notes": ["The remaining notes are on the crystal's structure and ground state.", "The gap in r²SCAN is typically 20 to 30% too narrow, by our tests."], "caution": "Some of these results are doubtful; see the notes after them.", "values": {"host_band_gap_eV": 2.29, "stable_charges": null, "transition_levels": [{"charges": "+4/+1", "above_valence_band_eV": null, "below_conduction_band_eV": null}, {"charges": "+1/0", "above_valence_band_eV": 0.98, "below_conduction_band_eV": 1.31}, {"charges": "0/-1", "above_valence_band_eV": 1.73, "below_conduction_band_eV": 0.56}], "formation_energy_with_fermi_level_at_valence_band_top_eV": {"+4": 0.94, "+3": 1.4, "+1": 2.27, "0": 3.25, "-1": 4.99, "-2": 7.36}, "formation_energy_with_fermi_level_in_mid_gap_eV": 3.25, "growth_for_these_energies": {"favours_the_defect": "most", "chemical_potentials_from_elements_at_0_K_eV": {"Al": 0.0, "P": -1.49}, "in_equilibrium_with": ["elemental Al"]}, "opposite_growth": {"chemical_potentials_from_elements_at_0_K_eV": {"Al": -1.49, "P": 0.0}, "in_equilibrium_with": ["elemental P"], "adds_to_formation_energy_eV": 2.98}, "unpaired_electrons": {"+4": 0, "+1": 1, "0": 2, "-1": 1}, "capture_of_a_carrier": {"charge_before": 1, "captures": "electron", "zero_phonon_line_eV": 1.31, "relaxation_energy_eV": 0.38, "mean_phonon_energy_meV": 38, "huang_rhys_factor": null, "classical_barrier_to_nonradiative_capture_eV": null, "emission_peak_if_radiative_eV": 0.92, "emission_width_at_300_K_eV": 0.36}}, "structure": {"cell": {"a": 5.479}, "sites": [["Al", "4a", 0, 0, 0], ["P", "4c", 0.25, 0.25, 0.25]], "relaxed_in": "r²SCAN", "starting_structure": "a measured one from the Crystallography Open Database"}, "ground_state": {"method": "r²SCAN", "program": "our DFT code", "energy_above_hull_meV_per_atom": 0, "magnetic_order": "none"}, "notes_on_the_results": {"notes": ["Charges from +4 to −2 were calculated, in a supercell of 54 atoms whose images lie 11.6 Å apart. There, at one mean-value k-point, away from Γ, VASP relaxed 23 defect structures with PBEsol, and then, with r²SCAN, the best at each charge that the defect held. A relaxation stops, often at its first step in the second functional, once it is predicted to gain under 4 meV more in the first or 8 meV in the second, and that gain is counted. One that runs out of steps may have up to 50 meV left. The size correction (after Kumagai and Oba) uses a static permittivity of 9.5.", "Aligned by the mean electrostatic potential, HSE06's valence-band top lies 0.32 eV below r²SCAN's, and its conduction-band bottom 0.04 eV above r²SCAN's, whose gap is 1.93 eV with the supercell's settings. Unless it is said below, a deep level stays put while those edges move, so its depth changes by that edge's shift.", "With r²SCAN, VASP also relaxed the states that are stable or nearly so in a larger supercell, of 128 atoms whose images lie 15.5 Å apart, and corrected them likewise. That changed their energies by +0.09 eV at +4, +0.12 eV at +3, +0.22 eV at +2, +0.06 eV at +1, +0.05 eV at 0, +0.02 eV at −1 and −0.10 eV at −2. The results include those changes, while the structures, the relaxation that follows a capture and any other state's energy are the first cell's. Counting from the valence-band top, the first cell alone gave (+4/+2) at 0.41 eV; (+2/+1) at 0.54 eV; (+1/0) at 0.99 eV; (0/−1) at 1.77 eV. Not all of that is settled.", "At a charge of −1, with one unpaired electron and 80% of the atoms' spin on three Al and two P, it has 4 Al at 2.42 to 2.50 Å, where P had 4 Al at 2.37 Å. At a charge of 0, with two unpaired electrons and 48% of the atoms' spin on three Al, it has 4 Al at 2.46 to 2.59 Å, where P had 4 Al at 2.37 Å. At a charge of +1, with one unpaired electron, it has 4 Al at 2.47 to 2.78 Å, where P had 4 Al at 2.37 Å. At a charge of +4, it has 3 P at 2.48 Å and 3 Al at 2.78 to 2.85 Å, where P had 4 Al at 2.37 Å, and lies 2.0 Å off the site.", "Where a closed shell's last filled and first empty orbitals lay close in energy and were at least partly localised, our DFT code relaxed it in r²SCAN both without spin and as a triplet, in the first supercell. For the charge of +2, where they lay 0.59 eV apart, the triplet was then relaxed in VASP too, and there it lies no higher or lower than the closed shell. So the spin at +2 is unsure in r²SCAN. For the charge of 0, where they lay 0.61 eV apart, the triplet was then relaxed in VASP too, and there it lies 0.18 eV lower than the closed shell, and so takes its place. The spins' order may differ in the larger supercell, where they weren't compared. No state with opposed spins and no net moment was sought.", "At a charge of +1 the defect can capture an electron from the conduction-band bottom, which frees 1.31 eV. The atoms then move, and give 0.38 eV to phonons, so the emission peaks at 0.92 eV. Of that relaxation, 0.06 eV is the correction for the cell's size, mostly for the ions' polarisation beyond it. The motion and its forces are only those within the cell. By the forces that set off that motion, the phonons' mean energy is 38 meV. That makes the band 0.29 eV wide at half its height in the cold, and 0.36 eV at 300 K. The classical barrier to capture and the Huang–Rhys factor are too sensitive to the small forces that were left on the initial structure to be given. Any error in HSE06's gap passes into these energies. Stiff modes rule the phonons' mean energy, so a Huang–Rhys factor made from it would be a lower bound. In our tests in GaN, this method's emission peaks were 0.15 to 0.9 eV too low.", "This method gives each carrier all of its band edge's move from r²SCAN to HSE06, or none of it, though a carrier may really take a part. Carriers that several atoms near the defect share, or that spread widely only in the larger supercell, are given none, which may leave the calculated state too low at a charge of +2 and +1. So the energy at a charge of +2 turns on that, and isn't settled. That leaves the list of stable charges and the level (+4/+1) unsettled.", "These further numbers aren't settled. At a charge of −1 the search for a trapped hole found one that is bound by 2.44 eV, but only 23% of it lies on its leading atom.", "These numbers aren't settled, and are only for information. The charges that came out stable are +4, +1, 0 and −1. With the Fermi level at the valence-band top, the formation energy came out at 1.89 eV at a charge of +2. Counted from the valence-band top, the runs put the level (+4/+1) at 0.44 eV.", "The size correction reaches 2.6 eV in the first supercell, so the energy at a charge of +4 is less sure. No charge more positive than +4 was calculated, though it may reach one, so a level may be missing, and the formation energy too high. Each charge's spin was chosen in PBEsol, unless a triplet was run as above, and at a k-point that splits degenerate levels, so a higher one may be the true one. At a charge of +4 it has moved so far that it is really an interstitial beside a vacancy. Only the nearest neighbours are listed, so longer bonds may be left out."]}, "run_times": {"this_property": ["Our DFT code, r²SCAN single point (2 atoms, 6×6×6 k-mesh): 3 s on 4 vCPUs (Intel Xeon).", "Our DFT code, HSE06 single point with band energies (2 atoms, 6×6×6 k-mesh, bands at 2 k-points): 7 s on 16 vCPUs (Intel Xeon).", "Our DFT code, r²SCAN single point with band energies (2 atoms, 432 k-points, bands at 4 k-points): 3 s on 4 vCPUs (Intel Xeon).", "Our DFT code, r²SCAN DFPT Γ-point phonons, permittivity and Born charges with their ground state (2 atoms, 6×6×6 k-mesh, 6×6×6 k-mesh for the density and further k-points of its own for the field's response): 7 s on 4 vCPUs (Intel Xeon).", "pydefect, finite-size charge corrections, 39 runs: 2 to 3 s each on 4 vCPUs, summing to 86 s.", "Our DFT code, r²SCAN relaxation of a supercell's atoms, to compare its spins, 4 runs (54 atoms, 1 k-point): from 19 s (2 steps) to 95 s (spin-polarised, 6 steps) on 4 vCPUs (Intel Xeon), summing to 4.0 min.", "Its runs, timed or not, include those on the perfect crystal, and any on an element, but not those behind its hull of competing phases."]}}